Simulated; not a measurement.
{"formula": "Cu2Hg0.5Mn0.5SiSe4", "space_group": "Pmn2_1", "property": "random alloy", "of": {"alloy": "Cu2Hg1-xMnxSiSe4", "x": 0.5}, "method": {"name": "r²SCAN on a special quasirandom cell of 128 atoms, at 0 K and without the entropy of mixing; the gap is HSE06's without spin–orbit coupling, from that cell's highest filled level to its lowest empty one", "program": "The DFT code, and icet 4.0 for the arrangement", "known_error": "We have no test on such alloys, and in our tests on seven alloys with a gap and no moments, whose interaction parameters were between 0 and 0.25 eV, those lay 0.03 eV from measured or fitted values on average, usually above."}, "notes": ["In our tests two codes' mixing energies differed by up to 1.3 meV per atom, which here would be 0.04 eV in the interaction parameter.", "Without a U, r²SCAN's gap in a compound with moments on an open d shell can be several times too narrow, or missing.", "r²SCAN can choose the wrong magnetic order for an end member, or give one to a crystal that really has none.", "Spin–orbit coupling is left out, which may narrow the gap.", "The distances are means over each shared site's 4 nearest atoms."], "structure": {"cell": {"a": 7.968, "b": 6.781, "c": 6.545}, "sites": [["Cu", "4b", 0.2517, 0.1751, 0], [{"Hg": 0.5, "Mn": 0.5}, "2a", 0, 0.6518, -0.0044], ["Si", "2a", 0, 0.3236, 0.4921], ["Se", "2a", 0, 0.2985, 0.8434], ["Se", "2a", 0, 0.6491, 0.394], ["Se", "4b", 0.2305, 0.1593, 0.3662]], "relaxed_in": "r²SCAN", "starting_structure": "one between the relaxed Cu2HgSiSe4 and Cu2MnSiSe4, both begun in the structure of Cu2HgSiSe4, which is a calculated one from the Materials Project"}, "values": {"band_gap_eV": null, "mixing_energy_meV_per_atom": 1.2, "interaction_parameter_eV_per_shared_site": 0.039, "formation_energy_eV_per_atom": -0.431, "net_spin_moment_μB_per_atom": 0.0, "mean_sizes_of_spin_moments_in_atomic_spheres_μB": {"Mn": 4.28}, "density_g_per_cm3": 5.62, "volume_Å3_per_atom": 22.1, "volume_above_vegards_law_percent": 0.0, "mean_nearest_neighbour_distances_Å": {"Hg–Se": 2.68, "Mn–Se": 2.56}}, "ground_state": {"method": "r²SCAN", "program": "dft", "energy_above_hull_meV_per_atom": 4}, "notes_on_the_results": {"notes": ["Its gap in HSE06 has no value. The magnetic cell is over our size limit for HSE06, of about 1370 valence electrons.", "The cell's spins were started in the antiferromagnetic order that was found for Cu2MnSiSe4. No other start was tried, so a lower state may exist, and a real alloy's spins may be disordered. The mixing energy is taken from each end member's own lowest state, which for Cu2HgSiSe4 has no moments.", "The structure is the supercell's average, in Cu2HgSiSe4's symmetry, and the atoms lie up to 0.10 Å from its sites. A learned potential took the relaxation's first steps, and DFT finished it.", "The formation energy is relative to fcc Cu, solid Hg, antiferromagnetic δ-Mn (lower in r²SCAN than its usual form), diamond Si and trigonal Se.", "The MnSe on the hull lies 40 meV per atom below its usual form, which is in space group Fm-3m (COD 1541251).", "The SiSe₂ on the hull lies 9 meV per atom below a measured form, which is in space group Ibam (COD 2107125)."]}, "run_times": {"this_property": ["r²SCAN single point, 6 runs (16 atoms): from 11 s (36 k-points, light settings) to 33 s (120 k-points) on 4 vCPUs (AMD EPYC), summing to 2.1 min.", "r²SCAN relaxation (16 atoms, 54 k-points, 5 steps): 11 s on 16 vCPUs (AMD EPYC).", "r²SCAN single point with band energies (16 atoms, 72 k-points, bands at 93 k-points): 20 s on 16 vCPUs (AMD EPYC).", "r²SCAN single point with band energies (16 atoms, 72 k-points, bands at 4 k-points): 22 s on 4 vCPUs (AMD EPYC).", "r²SCAN+SOC single point with band energies, 2 runs (16 atoms, 36 k-points): 23 s (with a search for the band edges over many further k-points) and 37 s (bands at 13 k-points) on 16 vCPUs (AMD EPYC).", "The learned potential PET-OMat, first guess at the structure, which DFT may not use (16 atoms): 12 s on 4 vCPUs (Intel Xeon).", "r²SCAN single point, 9 runs (spin-polarised): from 32 s (16 atoms, 24 k-points, light settings) to 66 s (32 atoms, 12 k-points, light settings) on 4 vCPUs (Intel Xeon), summing to 6.6 min.", "r²SCAN single point, 9 runs (spin-polarised): from 23 s (32 atoms, 12 k-points, light settings) to 40 min (128 atoms, 18 k-points) on 16 vCPUs (Intel Xeon), summing to 46 min.", "r²SCAN relaxation, 3 runs (spin-polarised): from 43 s (16 atoms, 36 k-points, 5 steps) to 13 min (128 atoms, 12 k-points, 4 steps) on 16 vCPUs (Intel Xeon), summing to 15 min.", "r²SCAN single point with band energies, 4 runs (spin-polarised): from 1.7 min (32 atoms, 54 k-points, bands at 5 k-points) to 70 min (128 atoms, 18 k-points, bands at 52 k-points) on 16 vCPUs (Intel Xeon), summing to 97 min.", "The learned potential PET-OMat, relaxations of the shaken end members, with the choice of their supercell (128 atoms): 50 s on 4 vCPUs (AMD EPYC).", "icet and the learned potential PET-OMat, search for a special quasirandom structure, and its relaxation to start DFT from (128 atoms): 47 s on 4 vCPUs (AMD EPYC).", "Together these used 43 vCPU-hours.", "Of these, the runs added for a random alloy's supercell (methods run: r²SCAN, a learned potential) used 43 vCPU-hours.", "A calculation may also rest on runs that weren't added for it.", "Its runs, timed or not, include those on its pure end members."]}}